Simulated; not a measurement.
{"formula": "ScPtAl4", "space_group": "Cmcm", "property": "orbital make-up of the electronic states", "method": {"name": "r²SCAN, with Löwdin's projections of the states", "program": "our DFT code", "known_error": "In our tests on 61 crystals, our DFT code and VASP agreed within 0.05 eV on a centre and 1 point on a share nine times in ten, but another choice of orbitals often changes a share by 10 to 60% of itself, and typically moves a centre by 0.1 eV, or by 0.3 for an early metal's d and 0.7 for a metal's p."}, "notes": ["Our DFT code projects the states on free atoms' orbitals, made orthogonal by Löwdin's method, and our own script averages over energy, so counts and shares are approximate.", "A shell's centre is the mean energy of the middle 80% of its filled states, over all its element's atoms, and its marks are the means around their 10% and 90% points. Its count includes its share of the bonds, so a formally empty shell has one too.", "Energies are from the Fermi level, and states are counted down to −12 eV, or −17 for Sc 3d and Al 3p. A shell may have gaps between its marks, so its centre is a mean and needn't be a level. Weight in a distant band can pull a mark far out, and the centre too.", "Densities of states are of both spins, and are converged to about 5%, except beside narrow peaks and in dips. Those at the Fermi level are averaged over about 0.1 eV, so beside a steep edge they take in its tail.", "The rest of the states lies in shells that aren't named, such as most elements' outer s, or in no orbital, as between the atoms. Most metals' empty p shells aren't projected on, so their neighbours' counts and shares take in part of that weight.", "The d shell of Sc is wide enough to take in part of the neighbours' states, so its weight in the filled states and at the Fermi level can be too high.", "These states are calculated without spin–orbit coupling, which would split Pt 5d."], "values": {"filled_shells": {"Sc 3d": {"electrons_per_atom": 1.9, "centre_eV": -1.99, "lower_mark_eV": -5.6, "upper_mark_eV": -0.3}, "Pt 5d": {"electrons_per_atom": 9.0, "centre_eV": -4.87, "lower_mark_eV": -6.3, "upper_mark_eV": -2.9}, "Al 3p": {"electrons_per_atom": 2.2, "centre_eV": -3.81, "lower_mark_eV": -8.0, "upper_mark_eV": -0.9}}, "states_at_the_fermi_level_per_eV_per_atom": 0.29, "mean_states_per_eV_per_atom_in_ranges_from_the_fermi_level": {"−1.5 to 0 eV": 0.38, "−0.3 to 0 eV": 0.32, "0 to 0.3 eV": 0.26, "0 to 1.5 eV": 0.48}, "shares_at_the_fermi_level_percent": {"Al 3p": 41, "Sc 3d": 37, "Pt 5d": 7, "the rest": 15}, "states_at_the_fermi_level_per_eV_per_atom_of_its_element": {"Sc 3d": 0.63, "Pt 5d": 0.11, "Al 3p": 0.18}}, "structure": {"cell": {"a": 4.078, "b": 15.115, "c": 6.766}, "sites": [["Sc", "4c", 0, 0.3779, 0.25], ["Pt", "4c", 0, 0.7274, 0.25], ["Al", "4a", 0, 0, 0], ["Al", "4c", 0, 0.5655, 0.25], ["Al", "8f", 0, 0.1802, 0.0508]], "relaxed_in": "r²SCAN", "starting_structure": "a calculated one from the Alexandria database"}, "ground_state": {"method": "r²SCAN", "program": "our DFT code", "energy_above_hull_meV_per_atom": 99, "magnetic_order": "none"}, "notes_on_the_results": {"notes": ["Within 1.5 eV of the Fermi level the density of states, per eV and atom and averaged over about 0.1 eV, is highest (0.83) at +1.05 eV. Within 1.5 eV of the Fermi level it is lowest (0.26) at +0.40 eV."]}, "run_times": {"this_property": ["Our DFT code, r²SCAN single point with density of states (12 atoms, 486 k-points, 2,890-point k-mesh for the density of states): 39 s on 16 vCPUs (AMD EPYC)."]}}